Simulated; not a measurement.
{"formula": "CrFeSb4", "space_group": "P2/m", "property": "electric field gradients and quadrupole couplings", "method": {"name": "r²SCAN", "program": "dft", "known_error": "In our tests on 74 crystals, none a known magnet or with a U, 83 quadrupole couplings lay typically 10% from the measured ones, but small ones can be far off, and in four salts with nearly degenerate d orbitals Fe's Mössbauer splittings were mostly 1.6 to 3 times too large."}, "notes": ["The gradients are for atoms at rest. Vzz is the tensor's principal value of largest size. A coupling is the size of eQVzz/h, for the isotope's tabulated quadrupole moment Q (Stone, IAEA, INDC(NDS)-0833, 2021). A site's number counts its element's sites in the structure's order.", "Spin–orbit coupling is left out, which can move the gradients at and beside Sb. In our tests it moved some heavy elements' by next to nothing, and Bi's in Bi₂Se₃ by over half.", "The gradients are those of the magnetic state, whose order, uneven filling of the orbitals or slight distortion can give a site a gradient or an asymmetry that the structure's symmetry forbids. Where it makes a site's atoms differ, the largest is given. An NQR line leaves out the hyperfine field of that order, which would split it.", "The remaining notes are on the crystal's structure and ground state.", "r²SCAN puts the magnetic metals Cr, Fe and Co too low in energy beside many of their compounds, so one that has been made can seem unstable, most of all where that element is among its competing phases.", "A non-collinear magnetic order, of which none was calculated, may be lower.", "r²SCAN can give a metal moments that are too large, or that the real one lacks, and can choose the wrong order."], "caution": "Some of these results are doubtful; see the notes after them.", "values": {"sites": {"Cr": {"Vzz_1e21_V_per_m2": -2.34, "asymmetry": 0.15, "isotope": "53Cr", "quadrupole_coupling_size_MHz": 8.47, "highest_NQR_line_MHz": 4.25}, "Fe": {"Vzz_1e21_V_per_m2": -8.68, "asymmetry": 0.6}, "Sb1": {"Vzz_1e21_V_per_m2": -26.8, "asymmetry": 0.27, "Vzz_axis": "at 47° to its shortest bond (to Fe)", "isotope": "121Sb", "quadrupole_coupling_size_MHz": 352, "highest_NQR_line_MHz": 104}, "Sb2": {"Vzz_1e21_V_per_m2": -24.9, "asymmetry": 0.06, "Vzz_axis": "at 20° to its shortest bond (to Fe)", "isotope": "121Sb", "quadrupole_coupling_size_MHz": 327, "highest_NQR_line_MHz": 98.1}}}, "structure": {"cell": {"a": 5.953, "b": 3.28, "c": 6.76, "beta": 90.03}, "sites": [["Cr", "1a", 0, 0, 0], ["Fe", "1h", 0.5, 0.5, 0.5], ["Sb", "2m", 0.1933, 0, 0.3689], ["Sb", "2n", 0.3269, 0.5, 0.8512]], "relaxed_in": "r²SCAN", "starting_structure": "a calculated one from the Materials Project"}, "ground_state": {"method": "r²SCAN", "program": "dft", "energy_above_hull_meV_per_atom": 70, "magnetic_order": "antiferromagnetic"}, "notes_on_the_results": {"notes": ["By Löwdin's projections, Sb1's p orbital along the axis of Vzz holds 1.32 electrons, and the two across it 1.05 each on average; Sb2's p orbital along the axis of Vzz holds 1.31 electrons, and the two across it 1.06 each on average. These counts move charge from anions to cations, so they compare only between sites with like neighbours, and to about 0.03 electron. In our tests such counts followed large changes of a gradient, but not always those of about 10%.", "At Cr and Fe, a coarser mesh of k-points may change the gradient by up to a quarter, or by 0.04 × 10²¹ V/m² where it is small.", "The remaining notes are on the crystal's structure and ground state.", "In its magnetic order, a distortion strains the crystal by up to 0.3% and shifts atoms by up to 0.01 Å, which is averaged out in the structure that is given."]}, "run_times": {"this_property": ["r²SCAN single point with electric field gradients, 2 runs (12 atoms, spin-polarised): 2.0 min (392 k-points) and 4.2 min (756 k-points) on 16 vCPUs (Intel Xeon).", "r²SCAN single point (12 atoms, 360 k-points, spin-polarised): 3.7 min on 16 vCPUs (Intel Xeon).", "Together these used 2.6 vCPU-hours."]}}